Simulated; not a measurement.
{"formula": "TaV4Ru5", "space_group": "P4/mmm", "property": "optical response and colour of a metal", "method": {"name": "r²SCAN", "program": "dft", "known_error": "In our tests on 21 metals, its reflectance near 633 nm missed the measured one by 4 percentage points in the median, but by 19 to 28 in copper, TiN and AuAl₂, and in an earlier test by 38 in VN."}, "notes": ["The spectrum is that of independent particles, without local fields or spin–orbit coupling. The free electrons' damping isn't calculated, but taken as 0.1 eV. The transitions between bands are smeared by 0.1 eV, and their lifetimes, which would smooth peaks and dips, are left out.", "A reflectance is a flat surface's at normal incidence, and the colour is that of its mirror reflection in daylight. They and ε are means over polarisations. The film is free-standing and has that mean ε, and the sunlight is AM1.5G. The sphere is far smaller than the wavelength, and a value for a range is a mean over photon energy.", "These are the figures of the magnetic order that is given, and can change much with that order. The plasma energy and colour can be far off if the moments are false.", "The lowest plasmon is taken as the first energy at which ε₁ rises through zero with an ε₂ under 2, or under 5 if that zero is sharp. The strongest peak of energy loss can lie far higher. Over 8 eV ε₁ often grazes zero, so the plasmon can be many eV wide, and another zero could have counted. Its energy hasn't been tested against measurement.", "The remaining notes are on the crystal's structure and ground state.", "r²SCAN can give a metal moments that are too large, or that the real one lacks, and can choose the wrong order."], "caution": "The crystal's structure or ground state is in some doubt; see the notes after the results.", "structure": {"cell": {"a": 2.953, "c": 15.914}, "sites": [["Ta", "1a", 0, 0, 0], ["V", "2g", 0, 0, 0.2095], ["V", "2g", 0, 0, 0.4039], ["Ru", "1d", 0.5, 0.5, 0.5], ["Ru", "2h", 0.5, 0.5, 0.1244], ["Ru", "2h", 0.5, 0.5, 0.3103]], "relaxed_in": "r²SCAN", "starting_structure": "a calculated one from the Alexandria database"}, "values": {"unscreened_plasma_energy_of_free_electrons_eV": 4.28, "least_unscreened_plasma_energy_over_polarisations_eV": 2.54, "polarisation_of_plasmon_and_onset": "across c", "lowest_plasmon_eV": 10.6, "interband_onset_eV": null, "reflectance_percent": {"450 nm": 64, "550 nm": 60, "633 nm": 60, "650 nm": 61}, "permittivity_at_633_nm": {"ε1": 9.8, "ε2": 37}, "interband_ε2": {"0.5 eV": 93, "0.75 eV": 52, "1 eV": 34, "1.25 eV": 31, "1.5 eV": 35, "2 eV": 37, "3 eV": 33, "5 eV": 13}, "colour_CIELAB": {"L*": 82, "a*": 0, "b*": -3, "C*": 3}, "sunlight_absorbed_by_an_opaque_piece_percent": 37, "daylight_through_a_10_nm_film_percent": 10, "width_of_hyperbolic_range_eV": 0.0, "absorption_of_a_small_sphere_in_water_um2_per_um3": {"400 to 700 nm": 6.7, "700 to 1350 nm": 3.3}, "mean_interband_ε2_from_800_to_2500_nm": 43}, "ground_state": {"method": "r²SCAN", "program": "dft", "energy_above_hull_meV_per_atom": 46, "magnetic_order": "ferromagnetic", "kind_of_order_is_decided_in_this_method": false}, "notes_on_the_results": {"notes": ["The free electrons' plasma energy is 4.28 eV (4.9 across c and 2.5 along c). The plasmon is given for light polarised across c, where the crystal conducts best. That polarisation's ε₁ first rises through zero at 1.08 eV, but with an ε₂ of 34 that is too damped to count as a plasmon. The lowest zero that is sharp, or has little loss, is the plasmon at 10.60 eV.", "Up to 8 eV, the mean ε₂ of the transitions between bands has a local peak of 42 at 2.5 eV. For light polarised across c, the ε₂ of the transitions between bands is already over 1 at 0.3 eV, the lowest energy that is looked at, so no onset is given. A clear window, in which it stays under 1 just above the plasmon, is looked for only where the plasmon lies under 5 eV.", "The absorption of a small sphere of it in water has no strong, clear peak between 0.5 and 5 eV, but rises to 33 μm² per μm³ by 5 eV. The sphere's plasmon needs ε₁ near −3.5 and a small ε₂.", "From 0.96 eV to 1.08 eV, ε₁ is negative for one polarisation and positive for another, and that is the widest of several such stretches. But to count as hyperbolic it has to be larger in size than ε₂ in both, and no such range is 0.05 eV wide. Within that stretch it comes nearest at 1.01 eV, where ε is −5.1 + 35i across c and 4.9 + 34i along c.", "The remaining notes are on the crystal's structure and ground state.", "The magnetic order is undecided, since the lowest states are too close to rank with confidence."]}, "run_times": {"this_property": ["r²SCAN single point with independent-particle optics (10 atoms, 676 k-points, 338-point k-mesh for the optics, 171 bands, k·p interpolation between the k-points, spin-polarised): 72 s on 16 vCPUs (AMD EPYC)."]}}